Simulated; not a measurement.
{"material": "amorphous Hf₀.₉Sr₀.₁O₁.₉ on monolayer MoS₂", "family": "amorphous insulators on monolayer channels", "design": {"channel": "MoS2", "host": "Hf", "guest": "Sr", "share": 0.1, "nitrogen": 0}, "what": "one periodic stack of amorphous Hf₀.₉Sr₀.₁O₁.₉ and monolayer MoS₂, with two interfaces", "formula": "Hf34Mo12Sr4H8O76S24", "method": "A stack is periodic, with one perfect trigonal prismatic sheet of 12 formula units between the two faces of a film of the insulator. The film was melted and quenched alone by the learned potential PET-MAD, with every mass set to 25 u, and four hydrogens on each face, which extra anions balance (two H₂O in an oxide). Restraints kept it within 21 Å, the anions apart, and each hydrogen on an anion near its face. That potential, with D3's dispersion, laid the sheet on the film and set the stack's height. Then r²SCAN+rVV10 relaxed its atoms for up to about eight steps at Γ, and r²SCAN at one other k-point lined up the sheet and the film's middle by the potentials at their atoms. The insulator's edges are medians over 6 cells of the glass alone, which PET-MAD quenched and r²SCAN relaxed. They are from PBE0 with 1/ε∞ of exact exchange, in one snapshot of PET-MAD's zero-point and 300 K vibrations. The sheet is cut from the 2H crystal, as r²SCAN+rVV10 relaxes that. Its edges are the free sheet's in HSE06, each moved as spin–orbit coupling moves r²SCAN's. The code is our DFT code, but for the crystal, the spin–orbit shifts and the glass's ε∞, which are VASP's.", "check_against_measurements": {"summary": "This method failed its check, against 20 barriers for holes by photoemission on MoS₂ and WS₂ of one or more layers. A change of insulator was 1.31 eV off (root mean square), where 0.5 was allowed and predicting no change gives 1.28. The values were 1.0 eV off, and the worst, one each of TiO₂ and ZnO, 2.5 eV. Three changes of channel on silica were 0.95 eV off, against 0.57. Six conduction edges by internal photoemission were from 0.4 eV too low to 1.4 eV too high. These figures are from before hydrogen was tethered to the anions in the melt. The channel's gap, which the barrier for electrons subtracts, is unchecked, as are the density, the permittivity and the bonds.", "properties": {}}, "caveats": ["The barriers rest on the dipoles of the film's faces, which the potential and the assumed amount of hydrogen set, and the standard errors leave that out. The potential feels no long-range field, and nothing keeps a film unpolarised. So a stack's barriers are for the film's middle, between faces whose own can differ by 2 eV. An insulator that is grown on a sheet may meet it quite differently, and its screening of the sheet's gap isn't included.", "A stack has a gap if r²SCAN gives it over 0.3 eV at its one k-point. The others are averaged in, and the mean is unsound if they are the majority.", "By our own rule, a cell is partly crystallised if its cations' strongest Bragg peak is over half a perfect crystal's. Glassy ones have 0.15 to 0.4 of it, and some lie between.", "The hybrid's gaps of these glasses can miss those of real films by about 2 eV either way. Silica's is 9.9 eV against a measured 8.9 (Afanas'ev and Stesmans, 2000).", "The quick quench leaves defects in some films, such as molecules of water, or silicon with under four anions."], "against_photoemission": "This very pair wasn't compared. In the check's HfO₂ on multilayer MoS₂, the barrier for holes is 0.19 eV above the median of 2 series of measurements (whose values span 0.2 eV). This design may miss by another amount.", "this_stack": {"electron_barrier_ev": 2.723, "hole_barrier_ev": 1.317, "r2scan_gap_at_one_k_point_ev": 2.12}, "mean_of_all_stacks": {"electron_barrier_ev": 2.773, "hole_barrier_ev": 1.268, "percent_with_a_gap": 100.0}, "partly_crystallised": false, "strongest_bragg_peak_of_the_cations": 0.31, "closest_pair_across_without_hydrogen": {"atoms": "S–O", "angstrom": 2.93}, "hydrogens_on_no_anion": 0, "oxygens_with_two_or_more_hydrogens": 0, "quench_ps": 14.4, "structure_from_learned_potential": {"lattice_angstrom": [[11.0, 0.0, 0.0], [-5.5, 9.526, 0.0], [0.0, 0.0, 25.306]], "sites_fractional": [["Mo", 0.1634, 0.6613, 0.0668], ["S", 0.8313, 0.3302, 0.0051], ["S", 0.8298, 0.328, 0.1284], ["Mo", 0.3307, 0.9946, 0.0671], ["S", 0.9962, 0.661, 0.0056], ["S", 0.9969, 0.6612, 0.1286], ["Mo", 0.1633, 0.1617, 0.0671], ["S", 0.8307, 0.8269, 0.005], ["S", 0.8297, 0.829, 0.128], ["Mo", 0.3303, 0.4956, 0.067], ["S", 0.9979, 0.1638, 0.0054], ["S", 0.9958, 0.1615, 0.1282], ["Mo", 0.4953, 0.8264, 0.0652], ["S", 0.1636, 0.495, 0.0056], ["S", 0.1638, 0.4955, 0.1284], ["Mo", 0.4972, 0.3284, 0.0674], ["S", 0.1639, 0.9941, 0.0062], ["S", 0.1637, 0.9949, 0.1287], ["Mo", 0.6629, 0.661, 0.0668], ["S", 0.331, 0.3288, 0.0061], ["S", 0.33, 0.3291, 0.1285], ["Mo", 0.8319, 0.9953, 0.0655], ["S", 0.4966, 0.66, 0.0048], ["S", 0.497, 0.6631, 0.1279], ["Mo", 0.664, 0.1638, 0.0659], ["S", 0.3286, 0.8282, 0.0048], ["S", 0.3313, 0.8282, 0.1277], ["Mo", 0.83, 0.4947, 0.0672], ["S", 0.4959, 0.1622, 0.0055], ["S", 0.4979, 0.1615, 0.1286], ["Mo", 0.9968, 0.8273, 0.0672], ["S", 0.6632, 0.4942, 0.0059], ["S", 0.6637, 0.4956, 0.1286], ["Mo", 0.9968, 0.329, 0.067], ["S", 0.664, 0.9958, 0.0041], ["S", 0.6636, 0.995, 0.1239], ["Hf", 0.3782, 0.0161, 0.5165], ["O", 0.506, 0.3325, 0.6427], ["O", 0.1163, 0.6463, 0.3784], ["Hf", 0.5991, 0.5252, 0.4637], ["Hf", 0.9698, 0.718, 0.5311], ["O", 0.3928, 0.2934, 0.7374], ["Hf", 0.773, 0.2459, 0.5409], ["O", 0.0287, 0.865, 0.3932], ["Sr", 0.7269, 0.8529, 0.5472], ["Sr", 0.1528, 0.1099, 0.7174], ["O", 0.7371, 0.6095, 0.6787], ["Hf", 0.5497, 0.9743, 0.607], ["O", 0.6053, 0.8541, 0.3392], ["O", 0.859, 0.8974, 0.7161], ["O", 0.6776, 0.6531, 0.3903], ["O", 0.9646, 0.2163, 0.6772], ["Hf", 0.4982, 0.1996, 0.7104], ["O", 0.1499, 0.9019, 0.5033], ["Hf", 0.2241, 0.8336, 0.6636], ["O", 0.309, 0.0604, 0.4356], ["O", 0.3508, 0.7805, 0.2573], ["O", 0.4899, 0.0829, 0.7717], ["O", 0.2927, 0.5052, 0.5766], ["O", 0.3331, 0.8755, 0.3595], ["Hf", 0.7883, 0.0258, 0.6808], ["O", 0.2178, 0.2678, 0.6392], ["O", 0.8797, 0.4913, 0.6546], ["Hf", 0.1054, 0.7701, 0.7916], ["O", 0.1352, 0.1326, 0.9066], ["Hf", 0.5147, 0.4883, 0.7099], ["O", 0.793, 0.694, 0.4825], ["O", 0.0766, 0.2045, 0.7896], ["Hf", 0.8262, 0.8519, 0.425], ["O", 0.0613, 0.5174, 0.2732], ["O", 0.8689, 0.5101, 0.5514], ["O", 0.3496, 0.1754, 0.5356], ["Hf", 0.7886, 0.0175, 0.2994], ["O", 0.2252, 0.2468, 0.429], ["O", 0.0319, 0.7745, 0.7066], ["O", 0.1232, 0.962, 0.8002], ["O", 0.3779, 0.6426, 0.3766], ["O", 0.8094, 0.7017, 0.5837], ["O", 0.1514, 0.742, 0.8629], ["O", 0.059, 0.7791, 0.6087], ["O", 0.8137, 0.3169, 0.4631], ["Hf", 0.3707, 0.2241, 0.3781], ["Hf", 0.0437, 0.9474, 0.3204], ["Sr", 0.4815, 0.0314, 0.2815], ["O", 0.5173, 0.7931, 0.8005], ["O", 0.161, 0.4919, 0.4668], ["O", 0.6063, 0.613, 0.771], ["Hf", 0.9912, 0.4814, 0.429], ["Hf", 0.3102, 0.6379, 0.5171], ["O", 0.9472, 0.9896, 0.6212], ["O", 0.9497, 0.9835, 0.4836], ["O", 0.1592, 0.2347, 0.5396], ["Hf", 0.7257, 0.8169, 0.7817], ["Hf", 0.4009, 0.6488, 0.6389], ["O", 0.978, 0.3377, 0.5714], ["O", 0.5089, 0.5468, 0.6273], ["Hf", 0.8501, 0.5406, 0.7286], ["O", 0.0752, 0.3772, 0.3763], ["Hf", 0.1812, 0.8287, 0.4216], ["O", 0.5702, 0.6149, 0.2635], ["O", 0.5809, 0.0631, 0.4184], ["O", 0.6572, 0.9906, 0.2398], ["O", 0.0097, 0.5521, 0.7685], ["O", 0.6531, 0.8531, 0.4499], ["O", 0.1524, 0.6571, 0.5462], ["O", 0.8907, 0.9778, 0.3606], ["O", 0.4152, 0.8357, 0.668], ["O", 0.271, 0.8078, 0.7475], ["O", 0.5248, 0.2223, 0.3384], ["Hf", 0.5372, 0.6371, 0.3369], ["O", 0.4087, 0.4259, 0.3613], ["Hf", 0.9035, 0.7982, 0.6529], ["O", 0.6671, 0.3782, 0.7375], ["O", 0.0932, 0.8177, 0.2854], ["Hf", 0.6959, 0.4783, 0.6053], ["Hf", 0.0309, 0.1968, 0.6032], ["O", 0.7776, 0.0868, 0.5877], ["Hf", 0.1787, 0.7061, 0.3038], ["Hf", 0.0311, 0.5238, 0.6023], ["O", 0.5704, 0.4572, 0.5397], ["O", 0.0112, 0.6556, 0.4608], ["Hf", 0.5002, 0.8651, 0.4058], ["Hf", 0.6739, 0.255, 0.3918], ["O", 0.6155, 0.0815, 0.6783], ["Hf", 0.368, 0.3522, 0.5837], ["O", 0.8806, 0.9005, 0.2656], ["O", 0.424, 0.5433, 0.4712], ["O", 0.2272, 0.1145, 0.324], ["O", 0.5668, 0.3478, 0.4301], ["Hf", 0.4902, 0.9222, 0.7449], ["Sr", 0.1216, 0.4185, 0.7398], ["Hf", 0.2665, 0.4456, 0.4108], ["O", 0.346, 0.8195, 0.4675], ["O", 0.6387, 0.8518, 0.642], ["O", 0.5779, 0.0653, 0.5286], ["Hf", 0.0415, 0.0591, 0.8391], ["O", 0.3716, 0.5528, 0.7097], ["O", 0.1865, 0.6095, 0.6547], ["O", 0.9665, 0.1895, 0.2795], ["O", 0.3512, 0.9411, 0.5894], ["O", 0.3105, 0.0331, 0.6829], ["O", 0.4694, 0.7783, 0.5652], ["O", 0.8729, 0.6915, 0.7909], ["O", 0.8411, 0.9098, 0.843], ["Hf", 0.9559, 0.3432, 0.3134], ["O", 0.6717, 0.2843, 0.5919], ["Hf", 0.1609, 0.1021, 0.4865], ["O", 0.7027, 0.9816, 0.7525], ["O", 0.8572, 0.4203, 0.3656], ["O", 0.7473, 0.1691, 0.3291], ["H", 0.352, 0.7431, 0.2231], ["H", 0.6667, 0.9825, 0.2022], ["H", 0.8681, 0.8567, 0.2316], ["H", 0.5471, 0.615, 0.227], ["H", 0.4455, 0.6987, 0.8079], ["H", 0.8223, 0.6405, 0.8218], ["H", 0.2086, 0.2172, 0.9218], ["H", 0.1948, 0.7902, 0.8949]]}, "structure_after_r2scan": {"lattice_angstrom": [[11.0, 0.0, 0.0], [-5.5, 9.526, 0.0], [0.0, 0.0, 25.306]], "sites_fractional": [["Mo", 0.0451, 0.5975, 0.0753], ["S", 0.7129, 0.2653, 0.0136], ["S", 0.7124, 0.2633, 0.1372], ["Mo", 0.2124, 0.9312, 0.0752], ["S", 0.8785, 0.5974, 0.0137], ["S", 0.8795, 0.5982, 0.1375], ["Mo", 0.0464, 0.0983, 0.075], ["S", 0.7126, 0.7635, 0.0133], ["S", 0.7133, 0.7667, 0.1368], ["Mo", 0.2125, 0.4315, 0.076], ["S", 0.8809, 0.0989, 0.0128], ["S", 0.8795, 0.0975, 0.1362], ["Mo", 0.3784, 0.764, 0.0741], ["S", 0.0464, 0.4313, 0.0138], ["S", 0.0448, 0.4308, 0.1372], ["Mo", 0.3793, 0.2649, 0.0763], ["S", 0.0456, 0.9311, 0.0135], ["S", 0.0461, 0.9315, 0.1368], ["Mo", 0.5462, 0.5983, 0.0756], ["S", 0.214, 0.2665, 0.0146], ["S", 0.2118, 0.2644, 0.1377], ["Mo", 0.7131, 0.9318, 0.0742], ["S", 0.379, 0.5964, 0.0135], ["S", 0.3793, 0.5992, 0.1371], ["Mo", 0.5457, 0.0979, 0.0748], ["S", 0.211, 0.7643, 0.0131], ["S", 0.2124, 0.7641, 0.1366], ["Mo", 0.7129, 0.4312, 0.0758], ["S", 0.3786, 0.0989, 0.0137], ["S", 0.3796, 0.0968, 0.1374], ["Mo", 0.8793, 0.7644, 0.0753], ["S", 0.5456, 0.4309, 0.0143], ["S", 0.5466, 0.4319, 0.1376], ["Mo", 0.8794, 0.2643, 0.0751], ["S", 0.5456, 0.9316, 0.0124], ["S", 0.5445, 0.9298, 0.1348], ["Hf", 0.413, 0.0362, 0.5146], ["O", 0.5398, 0.352, 0.6396], ["O", 0.1514, 0.6687, 0.375], ["Hf", 0.6334, 0.5459, 0.4614], ["Hf", 0.0052, 0.7377, 0.5281], ["O", 0.4265, 0.3121, 0.7346], ["Hf", 0.8096, 0.2702, 0.5386], ["O", 0.0633, 0.8842, 0.3899], ["Sr", 0.7623, 0.8735, 0.544], ["Sr", 0.1856, 0.1299, 0.7157], ["O", 0.7716, 0.6306, 0.6761], ["Hf", 0.5859, 0.9961, 0.6041], ["O", 0.6409, 0.8763, 0.336], ["O", 0.8934, 0.9161, 0.7136], ["O", 0.7112, 0.6739, 0.3868], ["O", 0.0011, 0.2345, 0.6761], ["Hf", 0.5316, 0.2182, 0.7077], ["O", 0.1848, 0.9225, 0.5006], ["Hf", 0.2593, 0.8531, 0.6612], ["O", 0.3432, 0.081, 0.4326], ["O", 0.3933, 0.8031, 0.2545], ["O", 0.5247, 0.1021, 0.769], ["O", 0.3306, 0.5262, 0.5733], ["O", 0.3696, 0.8966, 0.3568], ["Hf", 0.8228, 0.0452, 0.6786], ["O", 0.2525, 0.2889, 0.6369], ["O", 0.9134, 0.5132, 0.6519], ["Hf", 0.1387, 0.7886, 0.7882], ["O", 0.1676, 0.1309, 0.9082], ["Hf", 0.5498, 0.5076, 0.7073], ["O", 0.8272, 0.7131, 0.4794], ["O", 0.1129, 0.2216, 0.7906], ["Hf", 0.8628, 0.8703, 0.4217], ["O", 0.1046, 0.5434, 0.2698], ["O", 0.9029, 0.5296, 0.5482], ["O", 0.384, 0.1962, 0.5326], ["Hf", 0.8298, 0.044, 0.2973], ["O", 0.2619, 0.2695, 0.427], ["O", 0.0669, 0.7945, 0.7042], ["O", 0.1567, 0.9804, 0.7969], ["O", 0.4121, 0.6638, 0.3734], ["O", 0.845, 0.7228, 0.5806], ["O", 0.1807, 0.7603, 0.8602], ["O", 0.0922, 0.7932, 0.6062], ["O", 0.8491, 0.3399, 0.4599], ["Hf", 0.4059, 0.2456, 0.3758], ["Hf", 0.081, 0.9678, 0.3174], ["Sr", 0.526, 0.0521, 0.2819], ["O", 0.5504, 0.8094, 0.7969], ["O", 0.1969, 0.5145, 0.4631], ["O", 0.6406, 0.6323, 0.7681], ["Hf", 0.0271, 0.5035, 0.4257], ["Hf", 0.3452, 0.6583, 0.5145], ["O", 0.982, 0.0093, 0.6186], ["O", 0.9848, 0.0019, 0.4803], ["O", 0.1915, 0.2529, 0.5374], ["Hf", 0.7604, 0.8363, 0.7791], ["Hf", 0.438, 0.6697, 0.636], ["O", 0.013, 0.3596, 0.5705], ["O", 0.5456, 0.5675, 0.6246], ["Hf", 0.8833, 0.5603, 0.7258], ["O", 0.1109, 0.3995, 0.3724], ["Hf", 0.2174, 0.8501, 0.4192], ["O", 0.5902, 0.6335, 0.2592], ["O", 0.621, 0.0851, 0.4127], ["O", 0.6972, 0.0025, 0.2351], ["O", 0.0431, 0.5711, 0.7653], ["O", 0.6902, 0.8741, 0.447], ["O", 0.187, 0.6767, 0.5427], ["O", 0.9262, 0.998, 0.3571], ["O", 0.4511, 0.8567, 0.6652], ["O", 0.3057, 0.827, 0.7449], ["O", 0.5598, 0.2445, 0.3356], ["Hf", 0.5698, 0.6584, 0.3341], ["O", 0.4436, 0.4472, 0.3577], ["Hf", 0.938, 0.8178, 0.6502], ["O", 0.6999, 0.3982, 0.734], ["O", 0.1327, 0.8402, 0.2821], ["Hf", 0.7295, 0.4995, 0.6025], ["Hf", 0.065, 0.2167, 0.6011], ["O", 0.8124, 0.1081, 0.5853], ["Hf", 0.2198, 0.7311, 0.3017], ["Hf", 0.066, 0.547, 0.6001], ["O", 0.6043, 0.4776, 0.5367], ["O", 0.0468, 0.6768, 0.4577], ["Hf", 0.5382, 0.886, 0.404], ["Hf", 0.7105, 0.2798, 0.389], ["O", 0.65, 0.101, 0.6759], ["Hf", 0.4015, 0.3709, 0.5814], ["O", 0.9209, 0.9264, 0.2619], ["O", 0.4598, 0.5664, 0.4677], ["O", 0.2621, 0.1355, 0.3219], ["O", 0.6013, 0.3687, 0.4274], ["Hf", 0.525, 0.9413, 0.742], ["Sr", 0.157, 0.4379, 0.7386], ["Hf", 0.301, 0.4663, 0.4077], ["O", 0.3827, 0.8419, 0.4646], ["O", 0.6741, 0.8721, 0.6392], ["O", 0.6136, 0.0891, 0.5257], ["Hf", 0.0756, 0.0728, 0.8384], ["O", 0.407, 0.5734, 0.7068], ["O", 0.2232, 0.6307, 0.6514], ["O", 0.0041, 0.2161, 0.2755], ["O", 0.3864, 0.9624, 0.5871], ["O", 0.3437, 0.0521, 0.6803], ["O", 0.5042, 0.8001, 0.5624], ["O", 0.9067, 0.7115, 0.7883], ["O", 0.8744, 0.9277, 0.841], ["Hf", 0.9931, 0.3698, 0.3096], ["O", 0.7083, 0.3059, 0.5901], ["Hf", 0.196, 0.1229, 0.484], ["O", 0.7376, 0.0011, 0.7503], ["O", 0.8932, 0.4434, 0.362], ["O", 0.7829, 0.1936, 0.3233], ["H", 0.3816, 0.7507, 0.2226], ["H", 0.6402, 0.9048, 0.2255], ["H", 0.9211, 0.9015, 0.2255], ["H", 0.5638, 0.5657, 0.2314], ["H", 0.4801, 0.7121, 0.8006], ["H", 0.8567, 0.6589, 0.8192], ["H", 0.2565, 0.2109, 0.9168], ["H", 0.2187, 0.8029, 0.8936]]}, "definitions": "The barrier for holes is the channel's valence edge less the insulator's, and that for electrons is the insulator's conduction edge less the channel's. By our own rule, the glass's valence edge passes over one filled level for every 20 anions, which in oxides usually puts it 0.2 to 0.7 eV under the highest, and with nitrogen can put it further. Its conduction edge passes over up to as many empty levels that are spread over fewer than ten atoms.", "run_times": ["r²SCAN and HSE06 on the channel in our DFT code, 2 runs (3 to 12 atoms): 8 to 30 s each on 16 vCPUs (AMD EPYC, Intel Xeon).", "melt, quench and vibrations of the glass with PET-MAD, 6 runs (99 atoms): 795 to 2,281 s each on 4 vCPUs (AMD EPYC, Intel Xeon).", "r²SCAN relaxation of the glass in our DFT code, 6 runs (99 atoms): 167 to 501 s each on 16 vCPUs (AMD EPYC, Intel Xeon).", "levels of the glass in our DFT code, once with HSE06 and twice with dielectric-dependent PBE0, 6 runs (99 atoms): 521 to 1,054 s each on 16 vCPUs (AMD EPYC).", "melt and quench of the film with PET-MAD, 16 runs (122 atoms): 1,901 to 2,333 s each on 4 vCPUs (AMD EPYC).", "relaxation of the sheet on the film with PET-MAD and D3, 16 runs (158 atoms): 383 to 559 s each on 4 vCPUs (AMD EPYC).", "r²SCAN+rVV10 relaxation of the stack in our DFT code, 15 runs (158 atoms): 84 to 326 s each on 16 vCPUs (AMD EPYC, Intel Xeon).", "r²SCAN+rVV10 relaxation of the stack in our DFT code, with no result as it stopped with an error, 2 runs: 316 to 386 s each on 16 vCPUs (AMD EPYC, Intel Xeon)."]}